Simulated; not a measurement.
{"formula": "CuZnSi2O6", "space_group": "C2/c", "property": "relaxed structure and formation energy", "method": {"name": "r²SCAN", "program": "dft", "known_error": "On oxides and halides in our tests, it missed measured formation enthalpies by 0.07 eV per atom and volumes by 1% on average. Its competing phases and elements may have used any of our builds. Put on one zero, their energies agreed within 0.13 meV per atom in nine of ten, but about one magnetic run in fifty ended in another state."}, "notes": ["A learned potential took the relaxation's first steps, and DFT finished it. No distortion of lower symmetry was looked for, except any that an order of spins or orbitals brings, so the crystal may be unstable against one.", "The hull is built from a list of measured and predicted phases of these elements, in the same method. Most of those were relaxed by a learned potential and then loosely by DFT, which in a few left the potential's cell as it was.", "In our tests the cohesive energies of 22 transition metals missed by 0.4 eV per atom on average, and a compound carries its elements' errors in proportion.", "A label such as O1 counts that element's sites, in the structure's order.", "The formation energy is relative to fcc Cu, hcp Zn, diamond Si and O₂ molecules.", "The relaxed crystal is itself among the listed phases, one from the Materials Project.", "r²SCAN can choose the wrong magnetic order, or give one to a crystal that really has none."], "caution": "Some of these results are doubtful; see the notes after them.", "values": {"formation_energy_eV_per_atom": -2.25, "energy_above_hull_meV_per_atom": 56, "cohesive_energy_eV_per_atom": 5.42, "band_gap_eV": 1.21, "gap_is_direct": false, "least_direct_gap_eV": 1.32, "density_g_per_cm3": 4.21, "volume_Å3_per_atom": 11.09, "magnetic_order": "antiferromagnetic", "kind_of_order_is_decided_in_this_method": true, "net_moment_μB_per_formula_unit": 0.0, "dimensions_of_bonding": 3, "is_polar": false, "nearest_neighbours_Å": {"Si–O": 1.61, "Zn–O": 1.9, "Cu–O": 1.91}, "neighbours": {"Cu": "6 O (2 at 1.91, 2 at 2.15 and 2 at 2.37 Å, the nearest two 172° apart) [CuO₆ octahedron, uneven bonds, angles 81 to 99°]", "Zn": "4 O (2 at 1.90 and 2 at 2.05 Å) [ZnO₄, with angles of 89, 97, 100 and 166°]", "Si": "4 O (1 at 1.61, 2 at 1.63 and 1 at 1.64 Å) [SiO₄ tetrahedron, angles 107 to 114°]", "O1": "1 Si at 1.64 Å, 2 Cu at 1.91 and 2.37 Å and 1 Zn at 2.05 Å", "O2": "1 Si at 1.61 Å, 1 Zn at 1.90 Å (Si–O–Zn 121°) and 1 Cu at 2.15 Å", "O3": "2 Si at 1.63 Å (140° apart)"}, "shortest_distances_of_other_pairs_Å": {"Cu–Zn": 2.89, "Zn–Si": 3.06, "Si–Si": 3.07, "Cu–Si": 3.14, "Cu–Cu": 3.26}, "lowest_mixture_of_other_formulas": [{"formula": "SiO2", "space_group": "P3_221", "share_of_atoms": 0.45, "formation_energy_eV_per_atom": -3.021, "structure_is_from": "the Materials Project"}, {"formula": "Zn2SiO4", "space_group": "R-3", "share_of_atoms": 0.35, "formation_energy_eV_per_atom": -2.263, "structure_is_from": "the Materials Project"}, {"formula": "CuO", "space_group": "C2/c", "share_of_atoms": 0.2, "formation_energy_eV_per_atom": -0.771, "structure_is_from": "the Materials Project"}], "energy_above_that_mixture_meV_per_atom": 56}, "structure": {"cell": {"a": 9.854, "b": 9.294, "c": 5.238, "beta": 112.39}, "sites": [["Cu", "4e", 0, 0.104, 0.25], ["Zn", "4e", 0, 0.7636, 0.25], ["Si", "8f", 0.1994, 0.414, 0.2422], ["O", "8f", 0.1206, 0.0905, 0.6329], ["O", "8f", 0.1229, 0.2618, 0.1275], ["O", "8f", 0.1485, 0.4718, 0.4854]], "relaxed_in": "r²SCAN", "before_relaxation": {"source": "a calculated one from the Materials Project", "space_group": "C2/c", "cell": {"a": 10.055, "b": 9.459, "c": 5.294, "beta": 112.57}, "sites": [["Cu", "4e", 0, 0.1084, 0.25], ["Zn", "4e", 0, 0.7619, 0.25], ["Si", "8f", 0.2027, 0.4144, 0.2461], ["O", "8f", 0.1189, 0.0929, 0.6312], ["O", "8f", 0.1227, 0.2659, 0.1275], ["O", "8f", 0.1547, 0.4704, 0.493]]}}, "notes_on_the_results": {"notes": ["Through its 6 O, Cu shares edges with 2 Cu and 3 Zn, and corners with 6 Si. Through its 4 O, Zn shares edges with 3 Cu, and corners with 4 Si. Through its 4 O, Si shares corners with 3 Cu, 2 Zn and 2 Si (Si–O–Si 140°).", "Another structure of this formula, one from the Materials Project in space group Pbca, lies 6 meV per atom below the crystal. That structure has a formation energy of −2.255 eV per atom and 10.8 Å³ per atom, and is listed with 80 atoms in its primitive cell. On its own mesh of k-points, that structure's gap is 1.4 eV in r²SCAN (a full calculation may find another magnetic order, and a gap that differs by about 1 eV).", "The band gap is indirect, from the zone-boundary point k = (0, 1, 0) to the zone-boundary point k = (0, 0, 0.5). The least direct gap lies at the zone-boundary point k = (1, 0, −0.5). Here k is in the reciprocal axes of the conventional cell.", "Without a U, the gap in r²SCAN of a compound with moments on an open d shell can be several times too narrow."]}, "run_times": {"relaxation_and_ground_state": ["The learned potential PET-MAD, first guess at the structure, which DFT may not use (20 atoms): 12 s on 4 vCPUs (AMD EPYC).", "r²SCAN single point, 6 runs (20 atoms): from 10 s (32 k-points, light settings) to 23 s (45 k-points, spin-polarised) on 4 vCPUs, summing to 98 s.", "r²SCAN single point, 10 runs (spin-polarised): from 7 s (40 atoms, 16 k-points, light settings) to 21 s (20 atoms, 175 k-points) on 16 vCPUs (AMD EPYC), summing to 1.8 min.", "r²SCAN relaxation (20 atoms, 45 k-points, spin-polarised, 7 steps): 10 s on 16 vCPUs (AMD EPYC).", "r²SCAN single point with band energies, 2 runs (20 atoms, 175 k-points, spin-polarised): 29 s (bands at 57 k-points) and 47 s (bands at 107 k-points) on 16 vCPUs (AMD EPYC).", "Together these used 59 vCPU-minutes."]}}